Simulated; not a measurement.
{"what": "The least recoil energy that knocks MoO₄ off a surface, as in sputtering and in the ion step of plasma atomic layer etching", "surface": "a monolayer of MoS₂, then modified (S replaced by 2 O: 12 in the cell, or 8.6 per nm²)", "kick": "It's given to the group MoO₄, led by its Mo, with ligands that it shared with its neighbours, along the outward normal. All its atoms get the same velocity, whereas a real collision usually hits one. Of a recoil of the Mo alone, only 60% would be the motion of the group as a whole, so its threshold could be quite different.", "series": "Other records change the material, its ending, the modifier, its coverage, the kicked atoms or the angle.", "method": "Born–Oppenheimer molecular dynamics in plane-wave PAW DFT, with r²SCAN in VASP, a cutoff of 400 eV and no dipole correction. It has Γ alone, Gaussian smearing of 0.08 eV, whose free energy it follows, and the PAW files Mo, O and S.", "search": "The kicked atoms are given one common velocity, and the rest start still, at 0 K. Velocity Verlet moves them on VASP's forces, with no thermostat and a time step that keeps each move under about 0.1 Å. As bonds stretch, the electrons are solved again from spin-polarised starts, and a lower state is taken. A trial near the threshold then goes back to about where that state became the lower. The energy that it still gains is added to the outward motion of the kicked atoms and their ligands. A trial ends once the leading atom has turned back, or has come clear, with whatever it carries, by 2.5 Å more than the covalent radii's sum and at least 4 Å, or by 0.8 Å less once it's over the whole slab and pulled by under 0.2 eV/Å. One that does neither in 1.6 ps or 700 steps, or that nears the slab's next image, counts as not leaving. One that is clear counts as leaving if it has energy to spare. That is its kinetic energy along the normal, less the binding that remains and the numerical drift of the total energy, of which a hot molecule, or one with atoms that weren't kicked, is charged only its rise's share. The binding comes from the slab and the fragment calculated apart, each neutral and as it stands. Kicks are tried until one that takes it off and one that doesn't lie within 6%. That assumes that a stronger kick never does less, which can fail where the atom runs into others or can take them with it. Where that seemed likely, a weaker kick was tried too.", "limits": "This is one site and one direction, and counts only the first flight. What leaves is taken to be neutral, and the electrons stay in their lowest state that was found. Their total spin is free to change, which a real flight may be too quick for, and would then cost more. There are no vibrations, which would spread the threshold, and no spin–orbit coupling, which would lower it for a heavy open-shell atom. It isn't the ion energy at which sputtering begins, since an ion passes on only part of its energy, and that has to be turned outwards.", "check_against_measurements": "Three thresholds in r²SCAN were checked against electron-beam damage. A threshold's largest part is the energy to free an atom, which was checked by 24 elements' cohesive energies, without zero-point or spin–orbit terms. In r²SCAN those are a mean of 0.36 eV (6%) off, and the differences between elements 0.51 eV (25%), of which 94% have the right sign. The three thresholds meet the marks that were set beforehand, and those differences miss theirs, of 20%. Neither check has a surface of this sort, so it's unchecked.", "slab": "Mo₁₆O₂₄S₂₀, over 140 Å². The sheet has the bulk crystal's lattice, and hangs free. The modified layer is the lowest, in r²SCAN+rVV10 in our DFT code, of those that learned potentials proposed after 24,280 trial structures. A plasma leaves a layer that is less ordered, and often thicker. Its lattice is r²SCAN+rVV10's, from our DFT code. Its free atoms were relaxed in r²SCAN in VASP, to a largest force of 0.04 eV/Å.", "threshold_in_r²SCAN": {"eV": 17.9, "between_eV": [17.56, 18.18], "found": "as the middle of those two kicks, to within 1.7%", "the_Mo_leaves_just_above_it_as": "MoO₂"}, "the_kicked_atoms": {"about": "In r²SCAN, before the kick. Bonds are judged by distance, up to 1.25 times the covalent radii's sum, but none is counted between a compound's cations, and only one for an H on a non-metal. Bader's charges scatter by about 0.1 e between like atoms.", "kicked_mass_Da": 159.9, "depth_of_the_Mo_under_the_highest_atom_Å": 3.35, "bonds_to_the_rest_Å": {"Mo–S": [2.4, 2.48, 2.64], "O–Mo": [1.99, 2.0, 2.01, 2.11, 2.14, 2.14, 2.17]}, "bonds_within_the_group_Å": {"Mo–O": [1.89, 2.0, 2.02, 2.04]}, "Bader_charges_e": {"the_kicked_Mo": 1.89, "the_whole_group": -1.59, "mean_of_the_atoms_that_hold_it": {"Mo": 1.7, "S": -0.53}}, "the_slab's_gap_on_these_k_points_eV": 0.8}, "frozen_removal_energy": {"about": "The energy to take the kicked atoms far away with every atom frozen, theirs and the slab's, as single points on the r²SCAN structure. The slab and the free atoms are each neutral, and each the lowest that a few starting spins led to. The other methods start from r²SCAN's electronic states, and only rVV10 has long-range dispersion. Nothing relaxes, so it's more than a desorption energy.", "eV": {"r²SCAN": 16.28, "r²SCAN+rVV10": 16.97, "PBEsol": 16.93, "RPBE": 13.29, "HSE06": 15.72}, "the_methods": "agree that it costs energy", "spread_eV": 3.69, "spread_%_of_r²SCAN's": 22.6, "moments_in_r²SCAN_μB": {"free MoO₄": 0, "the slab that is left": 2.0}}, "trials_in_r²SCAN": [{"kick_eV": 17.08, "outcome": "the Mo turned back", "kicked_atoms_that_the_Mo_left_behind": ["O"], "after_fs": 531, "steps_calculated": 252, "highest_rise_of_the_group's_centre_Å": 5.56, "gained_by_changes_of_spin_state_eV": 0.05, "drift_of_the_total_energy_%_of_the_kick": 2.9}, {"kick_eV": 17.56, "outcome": "the Mo turned back", "kicked_atoms_that_the_Mo_left_behind": ["O"], "after_fs": 494, "steps_calculated": 251, "highest_rise_of_the_group's_centre_Å": 5.6, "gained_by_changes_of_spin_state_eV": 0.05, "drift_of_the_total_energy_%_of_the_kick": 1.8}, {"kick_eV": 18.18, "outcome": "MoO₂ leaves", "kicked_atoms_that_the_Mo_left_behind": ["O", "O"], "after_fs": 412, "steps_calculated": 218, "highest_rise_of_the_group's_centre_Å": 7.89, "kinetic_energy_along_the_normal_eV": 1.26, "binding_that_remains_eV": 0.07, "spare_eV": 1.11, "gained_by_changes_of_spin_state_eV": 0.04, "drift_of_the_total_energy_%_of_the_kick": 1.1}, {"kick_eV": 19.35, "outcome": "MoO₂ leaves", "kicked_atoms_that_the_Mo_left_behind": ["O", "O"], "after_fs": 222, "steps_calculated": 136, "highest_rise_of_the_group's_centre_Å": 5.58, "kinetic_energy_along_the_normal_eV": 2.56, "binding_that_remains_eV": 0.28, "spare_eV": 2.19, "gained_by_changes_of_spin_state_eV": 0.06, "drift_of_the_total_energy_%_of_the_kick": 1.0}, {"kick_eV": 23.09, "outcome": "MoO₂ leaves", "kicked_atoms_that_the_Mo_left_behind": ["O", "O"], "after_fs": 152, "steps_calculated": 99, "highest_rise_of_the_group's_centre_Å": 5.01, "kinetic_energy_along_the_normal_eV": 5.35, "binding_that_remains_eV": 0.21, "spare_eV": 5.05, "gained_by_changes_of_spin_state_eV": 0.04, "drift_of_the_total_energy_%_of_the_kick": 0.7}], "the_slowest_flight_that_left": {"about": "In r²SCAN, after the kick of 18.18 eV. The rise, the kinetic energy and the pull are along the normal, for the centre of mass of the kicked atoms with any ligands that hung on them, less any that have broken away. Their moment is that within the PAW spheres, which hold only part of it.", "columns": ["fs", "rise_Å", "kinetic_energy_eV", "the_cell's_potential_energy_eV", "pull_back_eV_per_Å", "moment_μB"], "rows": [[12.68, 0.56, 13.73, 3.88, 11.51, 0.0], [26.5, 1.06, 8.49, 6.45, 9.02, 0.0], [43.37, 1.54, 4.94, 5.85, 5.9, 0.72], [66.26, 2.05, 3.92, 8.66, -0.88, 1.7], [86.81, 2.51, 3.87, 10.1, 4.52, 1.66], [113.47, 3.32, 2.69, 9.9, 0.47, 1.11], [123.21, 3.5, 2.71, 9.77, 0.02, 1.34], [152.37, 4.01, 1.65, 9.76, 1.24, 1.4], [187.02, 4.51, 1.3, 9.8, 1.47, 1.34], [223.42, 5.01, 1.26, 10.2, 1.77, 1.33], [260.44, 5.51, 1.11, 10.52, 2.41, 1.58], [301.76, 6.02, 0.86, 11.23, -0.61, 1.62], [333.45, 6.84, 1.11, 10.85, 0.08, 1.47], [346.49, 7.01, 1.12, 11.02, -0.13, 1.48], [384.07, 7.51, 1.25, 10.66, -0.18, 1.53]], "hardest_pull_eV_per_Å": 11.51, "at_a_rise_of_Å": 0.56, "as_MoO₂_comes_clear": {"angle_from_the_normal_deg": 34, "kinetic_energy_of_its_sideways_motion_eV": 0.56, "kinetic_energy_of_its_rotation_and_vibration_eV": 1.61, "kinetic_energy_of_the_slab_eV": 3.35, "largest_move_of_an_atom_of_the_slab_Å": 3.39}}, "tests_of_the_method": {"The frozen removal energy in r²SCAN on a shifted 2×2 mesh": {"eV": 16.4, "difference_eV": 0.12, "difference_%": 0.8}}, "structure": {"about": "In Å, with atoms counted from 0.", "cell": [[12.693, 0.0, 0.0], [-6.346, 10.992, 0.0], [0.0, 0.0, 19.3]], "symbols": ["S", "S", "S", "S", "S", "S", "S", "S", "S", "S", "S", "S", "S", "S", "S", "S", "Mo", "Mo", "O", "O", "O", "Mo", "Mo", "Mo", "Mo", "Mo", "Mo", "S", "S", "O", "O", "O", "O", "O", "O", "O", "O", "O", "S", "Mo", "Mo", "Mo", "Mo", "Mo", "Mo", "S", "O", "O", "O", "O", "O", "O", "O", "O", "Mo", "Mo", "O", "O", "O", "O"], "positions": [[1.522, 0.88, 1.935], [-0.145, 3.657, 2.063], [-1.631, 6.384, 2.021], [-3.201, 9.234, 2.207], [4.732, 0.845, 1.901], [3.128, 3.658, 1.769], [1.57, 6.398, 1.686], [0.045, 9.186, 1.839], [7.946, 0.908, 1.991], [6.392, 3.676, 1.821], [4.842, 6.468, 1.81], [3.206, 9.172, 1.978], [11.066, 0.737, 2.282], [9.514, 3.688, 2.285], [7.934, 6.422, 2.209], [6.297, 9.201, 2.292], [3.13, 1.879, 3.4], [1.607, 4.645, 3.364], [1.682, 1.247, 4.67], [4.515, 6.241, 4.519], [0.735, 4.926, 7.033], [-4.813, 10.378, 3.847], [0.104, 7.341, 3.367], [-1.448, 10.005, 3.549], [3.108, 7.196, 3.328], [6.148, 7.147, 3.731], [4.63, 9.687, 3.946], [-3.196, 9.261, 6.469], [-1.65, 11.938, 5.021], [-2.344, 8.883, 5.072], [2.966, 8.719, 4.637], [8.002, 8.284, 4.23], [0.158, 9.08, 4.568], [-4.19, 10.209, 5.87], [-3.731, 8.01, 6.865], [-2.26, 9.934, 7.291], [5.666, 8.557, 5.048], [-0.346, -0.027, 4.686], [3.183, 3.746, 4.937], [0.105, 1.775, 3.62], [-1.421, 4.68, 3.91], [6.221, 1.858, 3.423], [4.702, 4.564, 3.312], [9.137, 1.884, 3.881], [7.645, 4.507, 3.714], [-0.159, 3.975, 6.492], [0.322, 3.808, 4.77], [6.069, 3.59, 4.548], [11.028, 2.599, 4.286], [9.547, 0.008, 4.446], [-1.488, 4.513, 6.08], [-0.175, 2.638, 6.951], [8.701, 3.293, 5.001], [9.448, 5.517, 4.297], [-2.978, 7.398, 3.813], [1.573, 9.995, 3.566], [1.161, 11.933, 4.65], [7.119, 5.965, 4.933], [-1.191, 6.593, 4.675], [1.59, 6.386, 4.444]], "held_atoms": [], "kicked_atoms": [26, 36, 37, 49, 30], "direction_of_the_kick": [0, 0, 1], "moves_of_over_0.2_Å_by_the_end_of_the_trial_at_18.18_eV": {"S 0": [-0.36, -0.36, 1.16], "S 1": [-0.15, -0.46, 0.75], "S 2": [-0.12, -0.1, 0.5], "S 3": [-0.19, -0.04, 0.87], "S 4": [-0.03, -0.16, 0.75], "S 5": [-0.12, -0.45, 0.7], "S 6": [-0.01, -0.23, 0.45], "S 7": [-0.23, -0.15, 0.43], "S 8": [-0.04, -0.26, 0.38], "S 9": [0.04, -0.21, 0.64], "S 10": [-0.02, -0.15, 0.72], "S 11": [-0.07, -0.2, 0.09], "S 12": [-0.42, -0.03, 1.86], "S 13": [0.01, -0.35, 1.04], "S 14": [0.0, -0.24, 0.76], "S 15": [-0.32, 0.01, 2.68], "Mo 16": [-0.1, -0.24, 0.84], "Mo 17": [-0.1, -0.28, 0.64], "O 18": [-0.19, -0.17, 0.97], "O 19": [-0.04, 0.15, 0.61], "O 20": [0.87, 0.68, 2.04], "Mo 21": [0.27, -0.32, 1.23], "Mo 22": [0.0, -0.13, 0.48], "Mo 23": [-0.02, -0.17, 0.63], "Mo 24": [-0.09, 0.01, 0.53], "Mo 25": [0.16, -0.24, 0.88], "Mo 26": [-0.36, 3.23, 8.18], "S 27": [0.67, -0.43, 0.84], "S 28": [0.13, -0.2, 0.67], "O 29": [0.26, -0.33, 0.75], "O 31": [0.21, -0.41, 0.92], "O 32": [0.08, -0.13, 0.39], "O 33": [0.44, -0.49, 1.04], "O 34": [0.85, -0.4, 1.06], "O 35": [0.73, -0.28, 0.59], "O 36": [-1.54, 2.79, 8.13], "O 37": [-0.68, 1.75, 5.92], "S 38": [-0.03, -0.1, 0.63], "Mo 39": [-0.22, 0.18, 1.15], "Mo 40": [-0.1, 0.03, 0.34], "Mo 41": [0.08, -0.13, 0.61], "Mo 42": [-0.02, -0.27, 0.56], "Mo 43": [0.12, -0.33, 2.11], "Mo 44": [0.01, -0.23, 0.82], "S 45": [0.87, 0.53, 2.51], "O 46": [-0.22, 0.04, 0.59], "O 47": [-0.09, -0.23, 0.56], "O 48": [0.06, -0.36, 1.85], "O 49": [-0.6, 0.76, 2.94], "O 50": [0.84, 0.19, 3.28], "O 51": [1.34, 0.6, 1.61], "O 52": [-0.4, -0.16, 1.15], "O 53": [-0.01, -0.22, 0.92], "Mo 54": [0.1, -0.22, 0.62], "Mo 55": [0.03, -0.17, 0.14], "O 56": [0.2, -0.42, 0.46], "O 57": [-0.15, -0.29, 0.84], "O 58": [0.1, -0.14, 0.52], "O 59": [0.04, -0.08, 0.51]}}, "run_times": ["r²SCAN relaxation in VASP (60 atoms): 1,520 s on 16 vCPUs (AMD EPYC).", "single point in VASP (r²SCAN), 7 runs (55 to 60 atoms): 104 to 915 s each on 16 vCPUs (AMD EPYC).", "single points of a free atom or molecule in VASP, in several spin states (r²SCAN), 4 runs (3 to 5 atoms): 145 to 324 s each on 16 vCPUs (AMD EPYC, Intel Xeon).", "a leg of a r²SCAN trajectory in VASP, 30 runs (60 atoms): 2,563 to 4,940 s each on 16 vCPUs (AMD EPYC, Intel Xeon).", "single points in VASP (r²SCAN, r²SCAN+rVV10, PBEsol, RPBE), 2 runs (55 to 60 atoms): 237 to 367 s each on 16 vCPUs (AMD EPYC).", "single points of a free atom or molecule in VASP, in several spin states (r²SCAN, r²SCAN+rVV10, PBEsol, RPBE) (5 atoms): 679 s on 16 vCPUs (Intel Xeon).", "r²SCAN single point in VASP, with Bader's charges by critic2 (60 atoms): 157 s on 16 vCPUs (AMD EPYC).", "single points in VASP (r²SCAN, HSE06), 2 runs (55 to 60 atoms): 492 to 1,056 s each on 16 vCPUs (AMD EPYC).", "single points of a free atom or molecule in VASP, in several spin states (r²SCAN, HSE06) (5 atoms): 1,204 s on 16 vCPUs (AMD EPYC)."]}